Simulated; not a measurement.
{"formula": "Ca2CrAsO6", "space_group": "P2_1/m", "property": "magnetic ordering temperature, exchange couplings and magnons", "method": {"name": "r²SCAN+U (U = 1 eV on Cr) fit to collinear orders' energies, with a classical Monte Carlo", "program": "The DFT code and UppASD 6.0.2", "known_error": "On oxides and fluorides with a U it was mostly too low, and came within a quarter of the measured ordering temperature for 7 of 9 in our first test but only 1 of 11 in a second, where it gave 0.1 to 2 times the measured one, and it was far too high for a ferromagnetic iodide."}, "notes": ["The couplings are from the energies of collinear orders, with the relaxed crystal held. 17 runs were made, in cells of up to 40 atoms. The k-meshes have 27 to 54 points.", "The magnons are from linear spin-wave theory without anisotropy.", "The Curie–Weiss temperature is much rougher than an ordering temperature, and can have the wrong sign where couplings compete.", "A coupling's neighbours are the number of such pairs that an atom of its first site has, on average.", "With the same couplings, quantum spins S would have mean-field and Curie–Weiss temperatures (S + 1)/S times as large as these classical ones.", "With a U the couplings and magnons may still be too strong. Classical spins order too low, which can hide that in the temperature.", "The remaining notes are on the crystal's structure and ground state.", "In our tests on oxides, the gap in r²SCAN with a U missed measured ones by 0.5 eV on average, and was about as often too wide as too narrow.", "r²SCAN+U can choose the wrong magnetic order, or give one to a crystal that really has none."], "values": {"neel_temperature_K": 75, "mean_field_temperature_K": 185, "curie_weiss_temperature_K": -144, "model_keeps_the_order": true, "magnon_bandwidth_meV": 36, "fastest_magnon_speed_km_per_s": 17, "slowest_magnon_speed_km_per_s": 5.3, "mean_spins_with_what_they_induce_μB": {"Cr": 3.0}, "chief_couplings": [{"pair": "Cr–Cr", "distance_Å": 3.78, "neighbours": 2, "spins": "opposed", "J_meV": -21.3}, {"pair": "Cr–Cr", "distance_Å": 5.27, "neighbours": 2, "spins": "parallel", "J_meV": 1.2}, {"pair": "Cr–Cr", "distance_Å": 5.31, "neighbours": 2, "spins": "parallel", "J_meV": 1.2}, {"pair": "Cr–Cr", "distance_Å": 6.49, "neighbours": 4, "spins": "opposed", "J_meV": 0.04}, {"pair": "Cr–Cr", "distance_Å": 6.52, "neighbours": 4, "spins": "opposed", "J_meV": -0.04}, {"pair": "Cr–Cr", "distance_Å": 7.57, "neighbours": 2, "spins": "parallel", "J_meV": 0.3}]}, "structure": {"cell": {"a": 5.267, "b": 7.567, "c": 5.312, "beta": 90.02}, "sites": [["Ca", "2e", 0.0127, 0.25, 0.4541], ["Ca", "2e", 0.5003, 0.25, 0.9637], ["Cr", "2a", 0, 0, 0], ["As", "2d", 0.5, 0, 0.5], ["O", "2e", 0.5788, 0.25, 0.5156], ["O", "2e", 0.9373, 0.25, 0.0132], ["O", "4f", 0.2233, 0.0368, 0.6945], ["O", "4f", 0.3082, 0.0366, 0.2222]], "relaxed_in": "r²SCAN+U (U = 1 eV on Cr)", "starting_structure": "a guess, made by putting other elements into a known structure and scaling its cell"}, "ground_state": {"method": "r²SCAN+U", "program": "dft", "energy_above_hull_meV_per_atom": 108, "magnetic_order": "antiferromagnetic"}, "notes_on_the_results": {"notes": ["They are fitted to E = −Σ J e·e over pairs of unit vectors, so a positive J favours parallel spins. There are 7 couplings, out to 7.6 Å, which take in those of longer bonds. Of the couplings, 1 is too small to tell from none, and taken as none. The fit has no separate term for one bond within that reach, at 7.48 Å, so its coupling is either missing or taken in by others. The fit misses the energies by 0.07 meV per spin, where those energies span 47 meV per spin.", "All of one atom's couplings add up to: Cr +47.9 meV. In such a sum each counts as positive where it favours this order. In the model, parallel spins lie 43 meV per spin above this order, with the structure held.", "In the model this order is stable against every small turn, so no spiral, canting or other order lies lower."]}, "run_times": {"this_property": ["r²SCAN+U single point, 16 runs (spin-polarised): from 10 s (20 atoms, 54 k-points) to 27 s (40 atoms, 30 k-points) on 16 vCPUs (AMD EPYC), summing to 4.7 min.", "r²SCAN+U single point (20 atoms, 54 k-points, spin-polarised): 22 s on 4 vCPUs (AMD EPYC).", "UppASD, classical Heisenberg Monte Carlo temperature scan with the model's ground state and spin waves (2 spins and 16 couplings per cell, supercells of some thousands of spins): 15 s on 16 vCPUs (Intel Xeon).", "Together these used 81 vCPU-minutes."]}}